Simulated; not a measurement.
{"formula": "Ta3N5", "space_group": "Cmcm", "property": "the phonon spectrum, its stability, and the vibrational entropy and zero-point energy", "method": {"name": "harmonic phonons, starting from the crystal as relaxed in r²SCAN", "program": "dft", "settings": {"functional": "r2SCAN"}, "run_in": "r²SCAN", "as_run": ["Harmonic phonons with r²SCAN, by frozen waves at 6 distinct wavevectors, interpolated by phonopy from a superlattice that is at least 7 Å across. The LO–TO splitting is from Born charges and ε∞ found by perturbation theory with r²SCAN."], "by_quantity": ["standard entropy: r²SCAN, harmonic, at 298 K", "heat capacity: r²SCAN, harmonic, at constant volume, at 298 K", "highest phonon at Γ without LO–TO splitting: r²SCAN, harmonic"], "in_general": "Force constants come from frozen waves, after relaxing the crystal again if the functional is another, and the LO–TO splitting from Born charges. Anharmonicity is left out, so a structure that heat keeps stable can have imaginary modes. Soft modes depend strongly on the cell, and therefore on the functional. Nine in ten simple crystals' entropies lie within 6% of measured ones (76 tests; CRC Handbook; Robie and Hemingway, 1995). The DFT code gives the forces and Born charges. Our own scripts find the force constants and frequencies at the calculated wavevectors. phonopy interpolates between them, and the scripts sum over its modes."}, "notes": ["Harmonic phonons with r²SCAN, by frozen waves at 6 distinct wavevectors, interpolated by phonopy from a superlattice that is at least 7 Å across. The LO–TO splitting is from Born charges and ε∞ found by perturbation theory with r²SCAN.", "Dispersion: every mode's frequency in cm⁻¹ along three lines from Γ, in the reciprocal axes of the conventional cell, up to the wave that doubles the primitive cell. A point with * is interpolated. At ζ = 0 the modes have the field of a long wave along that line. On a superlattice under 10 Å across, a low mode with * can be off by half or more, as one was in HfVGe."], "caution": "Some of these results are doubtful; see the notes after them.", "values": {"has_no_imaginary_phonon_by_r²SCAN": true, "lowest_optical_phonon_at_Γ_(negative_if_imaginary)_by_r²SCAN_in_cm⁻¹": 87, "highest_phonon_at_Γ_without_the_LO_shift_by_r²SCAN_in_cm⁻¹": 898, "lowest_phonon_among_the_waves_that_double_the_cell_(negative_if_imaginary)_by_r²SCAN_in_cm⁻¹": 54, "most_imaginary_phonon_(negative_or_0_if_there_is_none)_by_r²SCAN_in_cm⁻¹": 0, "top_of_the_phonon_spectrum_by_r²SCAN_in_cm⁻¹": 954, "mean_phonon_frequency_by_r²SCAN_in_cm⁻¹": 401, "ratio_of_the_lowest_phonon_gap's_upper_edge_to_its_lower_(1_if_there_is_no_gap)_by_r²SCAN": 1, "zero-point_energy_by_r²SCAN_in_meV_per_atom": 74.7, "vibrational_entropy_at_298_K_by_r²SCAN_in_J/(K·mol_of_atoms)": 18.9, "harmonic_heat_capacity_at_298_K_by_r²SCAN_in_J/(K·mol_of_atoms)": 17.9}, "structure": {"cell": {"a": 3.873, "b": 10.261, "c": 10.296}, "sites": [["Ta", "4c", 0, 0.1968, 0.25], ["Ta", "8f", 0, 0.1333, 0.56], ["N", "4c", 0, 0.763, 0.25], ["N", "8f", 0, 0.047, 0.1188], ["N", "8f", 0, 0.3079, 0.0741]], "relaxed_in": "r²SCAN", "starting_structure": "a measured one from the Crystallography Open Database"}, "notes_on_the_results": {"notes": ["Stability: no mode is imaginary at the wavevectors that were calculated. Between them the interpolation dips to 17i cm⁻¹ in a few modes, which is probably its own error.", "At Γ the optical modes are at 87, 89, 89, 98, 103, 120, 122, 127, 139, 156, 170, 183, 190, 199, 232, 250, 269, 271, 285, 307, 319, 321, 400, 408, 462, 470, 501, 515, 520, 528, 541, 546, 558, 587, 588, 608, 614, 694, 694, 702, 744, 782, 853, 867 and 898 cm⁻¹. That is without the field of a longitudinal wave, with which the highest is 954 cm⁻¹. No mode elsewhere is higher.", "On the zone's boundary, where a wave doubles the cell, the lowest mode at each point is 54 cm⁻¹ at q = (0, 0, 1/2), 56 cm⁻¹ at q = (1, 0, 0) ≡ (0, 1, 0), 75 cm⁻¹ at q = (1, 0, 1/2) ≡ (0, 1, 1/2), 85 cm⁻¹ at q = (1/2, 1/2, 0) and 94 cm⁻¹ at q = (1/2, 1/2, 1/2). The softest has 91% of its kinetic energy on Ta, and moves the atoms mostly along a. Here q is in the reciprocal axes of the conventional cell. After ≡ comes the shortest equivalent wavevector.", "The spectrum has no gap wider than 6 cm⁻¹.", "The mean frequency is 401 cm⁻¹. By element it is 165 for Ta and 543 for N. At 298 K the root-mean-square displacement along one axis, averaged over all directions, is 0.057 Å for Ta and 0.071 Å for N. No displacement here counts as a value, and each may be far off, since they rest on the longest waves, which the interpolation makes too soft.", "The zero-point energy is 74.7 meV per atom, and the vibrational free energy, with it, is 48 meV per atom at 298 K, −36 at 600 K and −201 at 1000 K. At 298 K the entropy is 18.9 and the heat capacity at constant volume 17.9 J/(K·mol of atoms), which is 72% of 3R. These leave out anharmonicity and thermal expansion.", "Along (ζ, 0, 0), ζ = 0: 0 (×3), 87, 89, 89, 98, 103, 120, 122, 127, 139, 156, 170, 183, 190, 199, 232, 250, 269, 271, 285, 318, 319, 321, 400, 408, 470, 501, 515, 520, 528, 541, 546, 558, 587, 588, 608, 614, 689, 694, 702, 744, 782, 837, 853, 867, 898; ζ = 1/2*: 85, 98, 100, 101, 108, 117, 121, 122, 154, 167, 191, 191, 194, 202, 234, 239, 240, 259, 266, 272, 307, 308, 326, 372, 373, 415, 424, 427, 428, 447, 459, 463, 476, 492, 543, 570, 594, 599, 706, 706, 749, 773, 836, 861, 880, 899, 913, 927; ζ = 1: 56, 80, 88, 97, 98, 98, 103, 108, 109, 109, 115, 129, 167, 171, 195, 199, 200, 224, 232, 236, 286, 308, 317, 362, 363, 382, 460, 472, 478, 478, 496, 512, 539, 541, 580, 582, 588, 604, 606, 648, 664, 694, 700, 742, 818, 832, 923, 946.", "Along (0, ζ, 0), ζ = 0: 0 (×3), 87, 89, 89, 98, 103, 120, 122, 127, 139, 157, 170, 183, 190, 199, 232, 250, 269, 271, 285, 307, 321, 376, 408, 462, 470, 477, 501, 520, 528, 541, 546, 558, 587, 588, 608, 614, 635, 694, 698, 702, 744, 782, 867, 898, 954; ζ = 1/2*: 37, 51, 91, 92, 93, 95, 99, 111, 115, 117, 121, 123, 161, 170, 186, 191, 192, 237, 243, 251, 286, 293, 313, 357, 367, 389, 461, 466, 470, 503, 506, 514, 534, 540, 584, 588, 589, 591, 612, 644, 677, 694, 701, 744, 802, 850, 914, 950; ζ = 1: 56, 80, 88, 97, 98, 98, 103, 108, 109, 109, 115, 129, 167, 171, 195, 199, 200, 224, 232, 236, 286, 308, 317, 362, 363, 382, 460, 472, 478, 478, 496, 512, 539, 541, 580, 582, 588, 604, 606, 648, 664, 694, 700, 742, 818, 832, 923, 946.", "Along (0, 0, ζ), ζ = 0: 0 (×3), 87, 89, 97, 98, 103, 120, 122, 127, 139, 156, 170, 183, 190, 206, 232, 250, 269, 285, 299, 307, 319, 400, 408, 462, 470, 501, 510, 515, 520, 528, 541, 558, 582, 588, 608, 614, 658, 694, 694, 702, 744, 823, 853, 867, 898; ζ = 1/4*: 28, 29, 52, 74, 79, 98, 104, 114, 120, 125, 127, 135, 137, 161, 192, 199, 206, 239, 240, 264, 292, 302, 306, 316, 400, 406, 470, 474, 493, 515, 517, 521, 521, 527, 560, 579, 606, 609, 612, 665, 672, 689, 719, 741, 826, 845, 875, 895; ζ = 1/2: 54 (×2), 55 (×2), 98 (×2), 106 (×2), 119 (×2), 126 (×2), 143 (×2), 202 (×2), 219 (×2), 253 (×2), 300 (×2), 308 (×2), 403 (×2), 483 (×2), 491 (×2), 518 (×2), 525 (×2), 568 (×2), 608 (×2), 642 (×2), 678 (×2), 733 (×2), 834 (×2), 886 (×2)."], "on_the_method": {"caveats": ["Stability: no mode is imaginary at the wavevectors that were calculated. Between them the interpolation dips to 17i cm⁻¹ in a few modes, which is probably its own error."]}}, "run_times": {"this_calculation": ["r²SCAN single point (16 atoms, 128 k-points): 9 s on 4 vCPUs (AMD EPYC).", "r²SCAN single point, 65 runs: from 8 s (16 atoms, 128 k-points) to 50 s (32 atoms, 64 k-points) on 16 vCPUs, summing to 23 min.", "r²SCAN DFPT permittivity and Born charges with their ground state (16 atoms, 80 k-points, 448-point k-mesh for the field's response in a reduced basis): 2.2 min on 16 vCPUs (AMD EPYC).", "phonopy, phonon spectrum and thermal properties from given force constants (16 atoms): 11 s on 4 vCPUs (Intel Xeon).", "phonopy, phonon dispersion from given force constants (16 atoms): 1 s on 4 vCPUs (Intel Xeon).", "Together these used 6.7 vCPU-hours."]}}